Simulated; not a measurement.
{"formula": "Sr2Ir2Si2B", "space_group": "C2/m", "property": "optical response and colour of a metal", "method": {"name": "r²SCAN", "program": "dft", "known_error": "In our tests on 21 metals, its reflectance near 633 nm missed the measured one by 4 percentage points in the median, but by 19 to 28 in copper, TiN and AuAl₂, and in an earlier test by 38 in VN."}, "notes": ["The spectrum is that of independent particles, without local fields or spin–orbit coupling. The free electrons' damping isn't calculated, but taken as 0.1 eV. The transitions between bands are smeared by 0.1 eV, and their lifetimes, which would smooth peaks and dips, are left out.", "A reflectance is a flat surface's at normal incidence, and the colour is that of its mirror reflection in daylight. They and ε are means over polarisations. The film is free-standing and has that mean ε, and the sunlight is AM1.5G. The sphere is far smaller than the wavelength, and a value for a range is a mean over photon energy. The dip is the lowest clear local minimum from 390 to 750 nm, and its place is only rough.", "The lowest plasmon is taken as the first energy at which ε₁ rises through zero with an ε₂ under 2, or under 5 if that zero is sharp. The strongest peak of energy loss can lie far higher. Over 8 eV ε₁ often grazes zero, so the plasmon can be many eV wide, and another zero could have counted. Its energy hasn't been tested against measurement."], "structure": {"cell": {"a": 11.517, "b": 4.211, "c": 7.414, "beta": 127.37}, "sites": [["Sr", "4i", 0.4374, 0, 0.6846], ["Ir", "4i", 0.1958, 0, 0.0825], ["Si", "4i", 0.1896, 0, 0.7552], ["B", "2a", 0, 0, 0]], "relaxed_in": "r²SCAN", "starting_structure": "a calculated one from the Alexandria database"}, "values": {"unscreened_plasma_energy_of_free_electrons_eV": 3.3, "least_unscreened_plasma_energy_over_polarisations_eV": 1.98, "polarisation_of_plasmon_and_onset": "in the direction in which the crystal conducts best", "lowest_plasmon_eV": 14.36, "interband_onset_eV": null, "reflectance_percent": {"450 nm": 37, "550 nm": 40, "633 nm": 37, "650 nm": 37}, "permittivity_at_633_nm": {"ε1": 5.2, "ε2": 10}, "dip_in_reflectance": {"wavelength_nm": 480, "reflectance_percent": 35}, "interband_ε2": {"0.5 eV": 18, "0.75 eV": 17, "1 eV": 15, "1.25 eV": 14, "1.5 eV": 13, "2 eV": 10, "3 eV": 10, "5 eV": 7.8}, "colour_CIELAB": {"L*": 68, "a*": -3, "b*": 3, "C*": 4}, "sunlight_absorbed_by_an_opaque_piece_percent": 56, "daylight_through_a_10_nm_film_percent": 37, "width_of_hyperbolic_range_eV": 0.0, "absorption_of_a_small_sphere_in_water_um2_per_um3": {"400 to 700 nm": 16, "700 to 1350 nm": 8.1}, "mean_interband_ε2_from_800_to_2500_nm": 15}, "ground_state": {"method": "r²SCAN", "program": "dft", "energy_above_hull_meV_per_atom": 0, "magnetic_order": "none"}, "notes_on_the_results": {"notes": ["The free electrons' plasma energy is 3.30 eV (4.6 along b, 2.8 nearly perpendicular to the bc plane and 2.0 at 4° from c). The plasmon is given for light polarised in the direction in which the crystal conducts best. That polarisation's ε₁ first rises through zero at 1.40 eV, but with an ε₂ of 15 that is too damped to count as a plasmon. The lowest zero that is sharp, or has little loss, is the plasmon at 14.36 eV.", "Up to 8 eV, the mean ε₂ of the transitions between bands has a local peak of 19 at 0.4 eV. For light polarised in the direction in which the crystal conducts best, the ε₂ of the transitions between bands is already over 1 at 0.3 eV, the lowest energy that is looked at, so no onset is given. A clear window, in which it stays under 1 just above the plasmon, is looked for only where the plasmon lies under 5 eV.", "At 633 nm, depending on the polarisation, the reflectance runs from 32 to 40%, a contrast of 7 points by the unrounded values.", "The absorption of a small sphere of it in water has no strong, clear peak between 0.5 and 5 eV, but rises to 56 μm² per μm³ by 5 eV. The sphere's plasmon needs ε₁ near −3.5 and a small ε₂.", "From 4.88 eV to 8 eV, the highest that is looked at, ε₁ is negative for one polarisation and positive for another, and that is the widest of several such stretches. But to count as hyperbolic it has to be larger in size than ε₂ in both, and no such range is 0.05 eV wide. Within that stretch it comes nearest at 5.11 eV, where ε is −1.4 + 6.9i along a and 1.4 + 6.6i perpendicular to the ab plane."]}, "run_times": {"this_property": ["r²SCAN single point with independent-particle optics (7 atoms, 400 k-points, 200-point k-mesh for the optics, 96 bands, k·p interpolation between the k-points): 86 s on 4 vCPUs (AMD EPYC)."]}}